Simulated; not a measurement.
{"formula": "BaSrAuGeSi2", "space_group": "Fmmm", "property": "orbital make-up of the electronic states", "method": {"name": "r²SCAN, with Löwdin's projections of the states", "program": "our DFT code", "known_error": "In our tests on 61 crystals, our DFT code and VASP agreed within 0.05 eV on a centre and 1 point on a share nine times in ten, but another choice of orbitals often changes a share by 10 to 60% of itself, and typically moves a centre by 0.1 eV, or by 0.3 for an early metal's d and 0.7 for a metal's p."}, "notes": ["Our DFT code projects the states on free atoms' orbitals, made orthogonal by Löwdin's method, and our own script averages over energy, so counts and shares are approximate.", "A shell's centre is the mean energy of the middle 80% of its filled states, over all its element's atoms, and its marks are the means around their 10% and 90% points. Its count includes its share of the bonds, so a formally empty shell has one too.", "Energies are from the Fermi level, and states are counted down to −12 eV, or −17 for Ba 5p, Ge 4s, Ge 4p and Si 3p. A shell may have gaps between its marks, so its centre is a mean and needn't be a level. Weight in a distant band can pull a mark far out, and the centre too.", "Densities of states are of both spins, and are converged to about 5%, except beside narrow peaks and in dips. Those at the Fermi level are averaged over about 0.1 eV, so beside a steep edge they take in its tail.", "The rest of the states lies in shells that aren't named, such as most elements' outer s, or in no orbital, as between the atoms. Most metals' empty p shells aren't projected on, so their neighbours' counts and shares take in part of that weight.", "The empty d shells of Ba and Sr are projected on for the shares, and not for the counts.", "The d shells of Ba and Sr are wide enough to take in part of the neighbours' states, so their weight at the Fermi level can be too high.", "These states are calculated without spin–orbit coupling, which would split Au 5d and Ba 5p."], "values": {"filled_shells": {"Ba 5p": {"electrons_per_atom": 6.0, "centre_eV": -13.45, "lower_mark_eV": -13.7, "upper_mark_eV": -12.2}, "Au 5d": {"electrons_per_atom": 9.7, "centre_eV": -5.17, "lower_mark_eV": -6.3, "upper_mark_eV": -4.0}, "Ge 4s": {"electrons_per_atom": 1.5, "centre_eV": -8.83, "lower_mark_eV": -10.5, "upper_mark_eV": -3.5}, "Ge 4p": {"electrons_per_atom": 3.5, "centre_eV": -2.82, "lower_mark_eV": -7.0, "upper_mark_eV": -0.7}, "Si 3p": {"electrons_per_atom": 3.4, "centre_eV": -2.85, "lower_mark_eV": -7.4, "upper_mark_eV": -0.7}}, "states_at_the_fermi_level_per_eV_per_atom": 0.13, "mean_states_per_eV_per_atom_in_ranges_from_the_fermi_level": {"−1.5 to 0 eV": 0.4, "−0.3 to 0 eV": 0.21, "0 to 0.3 eV": 0.13, "0 to 1.5 eV": 0.32}, "shares_at_the_fermi_level_percent": {"Si 3p": 33, "Sr 4d": 21, "Ba 5d": 19, "Ge 4p": 13, "Au 5d": 3, "the rest": 10}, "states_at_the_fermi_level_per_eV_per_atom_of_its_element": {"Ba 5d": 0.15, "Sr 4d": 0.16, "Au 5d": 0.024, "Ge 4s": 0.002, "Ge 4p": 0.1, "Si 3p": 0.13}}, "structure": {"cell": {"a": 8.54, "b": 9.741, "c": 14.719}, "sites": [["Ba", "8h", 0, 0.2459, 0], ["Sr", "8f", 0.25, 0.25, 0.25], ["Au", "8i", 0, 0, 0.3367], ["Ge", "8i", 0, 0, 0.1639], ["Si", "16n", 0.2489, 0, 0.0814]], "relaxed_in": "r²SCAN", "starting_structure": "a calculated one from the Open Quantum Materials Database"}, "ground_state": {"method": "r²SCAN", "program": "our DFT code", "energy_above_hull_meV_per_atom": 17, "magnetic_order": "none"}, "notes_on_the_results": {"notes": ["Within 1.5 eV of the Fermi level the density of states, per eV and atom and averaged over about 0.1 eV, is highest (0.67) at the lower end of that range. Within 1.5 eV of the Fermi level it is lowest (0.12) at +0.05 eV."]}, "run_times": {"this_property": ["Our DFT code, r²SCAN single point with density of states, 2 runs (12 atoms, 6×6×6 k-mesh, 11×11×11 k-mesh for the density of states): 37 to 43 s each on 16 vCPUs (AMD EPYC).", "Of these, the runs added for the analysis of the shells (methods run: r²SCAN) used 11 vCPU-minutes.", "Of these, the runs added for the analysis of the Fermi level (methods run: r²SCAN) used 9.9 vCPU-minutes.", "A calculation may also rest on runs that weren't added for it."]}}